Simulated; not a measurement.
{"material": "amorphous Al₆₆Si₂₄Y₁₀ oxide", "family": "amorphous high-κ oxides", "design": {"base": "Al", "second": "Si", "second_percent": 24, "third": "Y", "third_percent": 10, "fourth": null, "fourth_percent": 0, "nitrogen": 0}, "nominal_atomic_percent": {"Al": 25.19, "O": 61.83, "Si": 9.16, "Y": 3.82}, "method": "One cell of this glass, which learned potentials quenched from the melt and DFT then relaxed. One cell's values scatter about the glass's. Springs kept the hot anions from pairing. So fast a quench leaves more disorder than a real glass has, and the composition may really crystallise or unmix. VASP then calculated the cells in r²SCAN+rVV10 at one k-point, without spin. A cell counts as relaxed if no force is over 0.15 eV/Å. A learned potential proposes how the ions follow a strain or a field, and directions in which it slides are pinned. That can leave one cell's modulus a fifth too high. The moduli are Voigt's averages, an upper bound. Neighbours are counted within 1.32 times the cation's usual distance to its three nearest anions, and their means are over the cations. The mean bond length averages each kind of bond's median. The formation energy is from the elements' crystals and molecules, whose runs had their own cutoff and k-meshes, with no correction. The electrons' responses are plain r²SCAN's. The spectrum is of independent electrons on a finer mesh, with the empty bands raised by HSE06's shift. Tauc's line is fitted where α is 30,000 to 200,000 per cm, and no gap is given where it ends well below the cells' lowest transitions. The index is at 633 nm, from ε∞ in a finite field, with that spectrum's dispersion.", "check_against_measurements": {"summary": "Against measurements on dense films and bulk glasses of oxides and oxynitrides, this method's mean error, and its root-mean-square error in a change, were: density 1% low and 5% (45 cases); Young's modulus 18% low and 21% (29 cases); index 1% high and 3% (34 cases); dielectric constant κ 3% low and 37% (76 cases); Tauc gap 13% low and 23% (31 cases, and 1 with no value). Over amorphous materials of all sorts, they were 1% high and 2% for 50 bond lengths, and 1% high and 13% for 53 coordination numbers. No formation energy or thermal conductivity was compared.", "properties": {"density": {"bar": "met", "least_change_taken_as_resolved": "12%"}, "Young's modulus": {"bar": "missed, with an error in a change of 21% (23% among films), against a bar of 11% and 64% for predicting no change", "least_change_taken_as_resolved": "26%"}, "refractive index": {"bar": "missed, with an error in a change of 4.1% among films, against a bar of 3.5% and 19% for predicting no change", "least_change_taken_as_resolved": "7%"}, "dielectric constant κ": {"bar": "missed, with an error in a change of 37% (45% among films), against a bar of 15% and 90% for predicting no change", "least_change_taken_as_resolved": "57%"}, "Tauc gap": {"bar": "missed, with an error in a change of 23%, against a bar of 9% and 39% for predicting no change", "least_change_taken_as_resolved": "26%"}, "mean bond length": {"bar": "missed, with an error in a change of 2.7% among films, against a bar of 2% and 22% for predicting no change", "least_change_taken_as_resolved": "4%"}, "mean coordination number": {"bar": "missed, with an error in a change of 13% (15% among films), against a bar of 10% and 69% for predicting no change", "least_change_taken_as_resolved": "17%"}}}, "atoms_in_the_cell": {"Al": 26, "O": 63, "Si": 9, "Y": 4}, "density_g_per_cm3": 3.018, "youngs_modulus_gpa": 109.158, "mean_coordination": 4.462, "mean_bond_length_angstrom": 1.834, "formation_energy_ev_per_atom": -3.204, "static_dielectric_constant": 6.836, "refractive_index": 1.632, "tauc_gap_ev": 6.272, "bulk_modulus_gpa": 78.831, "shear_modulus_gpa": 43.002, "electronic_dielectric_constant": 2.624, "hse06_gap_between_levels_at_gamma_ev": 5.703, "failures": [], "structure_from_the_learned_potential": {"cubic_cell_side_angstrom": 10.883, "positions_angstrom": {"Al": [[1.379, 0.982, 10.011], [5.815, 4.107, 3.864], [7.887, 0.045, 3.573], [9.753, 9.278, 1.927], [4.274, 3.757, 6.203], [7.484, 3.827, 5.936], [5.141, 5.267, 1.601], [9.798, 0.084, 9.594], [3.121, 3.061, 8.743], [5.656, 8.052, 6.324], [6.628, 6.518, 9.931], [2.924, 0.796, 7.135], [4.013, 6.168, 8.266], [0.64, 1.822, 5.198], [0.316, 3.445, 9.656], [3.332, 3.2, 0.635], [5.729, 10.727, 1.115], [7.264, 2.647, 1.375], [7.834, 6.624, 2.078], [9.49, 8.038, 9.11], [0.788, 7.006, 8.225], [7.87, 8.995, 0.193], [1.208, 10.007, 7.521], [0.311, 7.466, 5.638], [5.413, 10.242, 4.265], [8.737, 5.377, 7.97]], "O": [[7.734, 2.539, 7.04], [8.991, 9.627, 8.523], [1.446, 3.911, 8.145], [7.758, 3.432, 4.263], [7.554, 6.195, 3.763], [3.68, 4.933, 0.727], [1.559, 0.167, 0.634], [6.96, 10.794, 5.111], [4.949, 8.624, 4.774], [5.037, 7.094, 9.412], [6.344, 10.417, 2.704], [4.368, 6.894, 6.68], [2.456, 6.886, 2.435], [6.117, 3.774, 2.088], [9.846, 1.709, 4.596], [6.304, 9.586, 10.822], [3.573, 2.25, 2.046], [7.216, 5.489, 8.696], [10.688, 1.773, 9.984], [3.799, 2.245, 6.912], [0.206, 7.669, 9.821], [2.368, 6.529, 8.883], [5.833, 9.245, 7.566], [2.778, 8.671, 10.878], [1.96, 1.935, 4.106], [8.223, 8.307, 1.77], [4.149, 0.503, 4.125], [10.004, 3.573, 2.643], [9.432, 3.804, 8.642], [8.496, 5.239, 6.175], [1.244, 0.574, 6.401], [0.551, 10.505, 9.047], [4.127, 4.423, 8.026], [2.564, 1.329, 8.777], [2.55, 9.524, 2.546], [0.429, 3.434, 5.85], [4.918, 5.586, 3.319], [1.998, 3.036, 10.386], [1.542, 7.983, 4.502], [7.293, 7.554, 6.049], [5.655, 0.632, 8.855], [6.867, 2.991, 9.436], [6.339, 1.416, 0.488], [0.631, 8.44, 7.078], [8.086, 1.648, 2.645], [9.683, 7.265, 4.913], [9.381, 10.183, 3.304], [8.529, 1.129, 8.909], [0.306, 8.293, 1.976], [6.449, 6.242, 0.884], [8.538, 3.448, 0.557], [4.44, 3.045, 4.363], [2.811, 4.716, 5.751], [8.035, 7.629, 10.023], [5.871, 4.416, 5.695], [9.325, 10.044, 0.27], [0.862, 6.024, 6.584], [9.249, 5.837, 1.558], [4.406, 2.677, 10.131], [4.101, 10.688, 0.618], [9.819, 6.69, 8.023], [3.005, 9.964, 7.598], [0.039, 4.591, 0.122]], "Si": [[3.479, 1.899, 3.628], [1.389, 4.463, 6.554], [9.065, 2.65, 3.579], [8.221, 2.676, 8.598], [1.639, 8.21, 2.879], [8.239, 6.628, 5.167], [2.683, 9.981, 0.976], [5.773, 1.882, 9.842], [9.703, 4.366, 1.198]], "Y": [[3.583, 6.707, 4.572], [7.319, 10.743, 7.401], [1.786, 6.707, 0.218], [4.5, 9.383, 9.318]]}}, "structure_relaxed_by_dft": {"cubic_cell_side_angstrom": 10.844, "positions_angstrom": {"Al": [[1.379, 1.01, 9.992], [5.809, 4.101, 3.84], [7.863, 0.047, 3.566], [9.72, 9.253, 1.929], [4.269, 3.742, 6.177], [7.456, 3.807, 5.911], [5.108, 5.25, 1.581], [9.765, 0.087, 9.573], [3.123, 3.027, 8.692], [5.641, 8.017, 6.301], [6.608, 6.496, 9.895], [2.927, 0.772, 7.101], [4.011, 6.136, 8.243], [0.624, 1.815, 5.191], [0.303, 3.441, 9.608], [3.304, 3.181, 0.628], [5.698, 10.689, 1.11], [7.243, 2.637, 1.353], [7.796, 6.604, 2.073], [9.466, 8.009, 9.081], [0.792, 6.978, 8.195], [7.833, 8.965, 0.2], [1.193, 9.973, 7.506], [0.309, 7.451, 5.614], [5.391, 10.2, 4.25], [8.709, 5.355, 7.936]], "O": [[7.717, 2.527, 7.019], [8.975, 9.591, 8.486], [1.444, 3.893, 8.115], [7.718, 3.419, 4.233], [7.513, 6.151, 3.749], [3.645, 4.917, 0.703], [1.524, 0.18, 0.655], [6.928, 10.761, 5.096], [4.937, 8.579, 4.751], [5.018, 7.066, 9.386], [6.32, 10.383, 2.695], [4.363, 6.857, 6.66], [2.461, 6.866, 2.423], [6.093, 3.763, 2.059], [9.794, 1.697, 4.592], [6.262, 9.536, 10.787], [3.553, 2.241, 2.039], [7.188, 5.461, 8.662], [10.633, 1.773, 9.935], [3.784, 2.231, 6.882], [0.212, 7.637, 9.792], [2.367, 6.498, 8.845], [5.816, 9.208, 7.54], [2.768, 8.65, 10.838], [1.946, 1.953, 4.108], [8.187, 8.286, 1.78], [4.122, 0.495, 4.122], [9.985, 3.564, 2.632], [9.408, 3.792, 8.615], [8.476, 5.214, 6.145], [1.228, 0.576, 6.389], [0.56, 10.47, 9.037], [4.115, 4.398, 7.995], [2.575, 1.295, 8.749], [2.561, 9.498, 2.54], [0.399, 3.434, 5.824], [4.89, 5.566, 3.296], [1.97, 2.979, 10.35], [1.544, 7.967, 4.489], [7.279, 7.528, 6.032], [5.615, 0.627, 8.814], [6.829, 2.994, 9.405], [6.317, 1.404, 0.478], [0.61, 8.415, 7.058], [8.063, 1.637, 2.62], [9.655, 7.234, 4.869], [9.361, 10.141, 3.323], [8.473, 1.118, 8.913], [0.312, 8.268, 1.964], [6.424, 6.226, 0.878], [8.521, 3.438, 0.538], [4.444, 3.029, 4.35], [2.802, 4.683, 5.717], [8.014, 7.601, 9.991], [5.854, 4.415, 5.675], [9.283, 10.017, 0.281], [0.875, 6.014, 6.551], [9.217, 5.827, 1.555], [4.382, 2.675, 10.094], [4.073, 10.687, 0.604], [9.793, 6.659, 7.998], [2.991, 9.904, 7.552], [0.06, 4.59, 0.118]], "Si": [[3.464, 1.896, 3.622], [1.382, 4.449, 6.524], [9.035, 2.64, 3.56], [8.19, 2.664, 8.583], [1.643, 8.192, 2.869], [8.215, 6.594, 5.145], [2.666, 9.963, 0.97], [5.744, 1.871, 9.804], [9.681, 4.36, 1.189]], "Y": [[3.562, 6.676, 4.557], [7.306, 10.696, 7.368], [1.782, 6.672, 0.225], [4.474, 9.351, 9.278]]}}, "run_times": ["melt and quench on the learned potential PET-MAD-S 1.6 (with VASP's single points, to correct its pressure), 6 runs (97 to 102 atoms): 4,506 to 7,490 s each on 4 vCPUs (AMD EPYC).", "r²SCAN+rVV10 relaxation in VASP, 6 runs (97 to 102 atoms): 192 to 434 s each on 16 vCPUs (AMD EPYC, Intel Xeon).", "r²SCAN response to a field in VASP, 4 runs (97 to 102 atoms): 575 to 1,531 s each on 16 vCPUs (AMD EPYC, Intel Xeon).", "r²SCAN+rVV10 force constants in VASP, 4 runs (97 to 102 atoms): 325 to 659 s each on 16 vCPUs (AMD EPYC).", "r²SCAN+rVV10 elastic constants in VASP, 6 runs (97 to 102 atoms): 473 to 1,046 s each on 16 vCPUs (AMD EPYC, Intel Xeon).", "HSE06 levels in VASP, 4 runs (97 to 102 atoms): 126 to 189 s each on 16 vCPUs (AMD EPYC, Intel Xeon).", "r²SCAN optical spectrum in VASP, 4 runs (97 to 102 atoms): 297 to 599 s each on 16 vCPUs (AMD EPYC, Intel Xeon)."]}